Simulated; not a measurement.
{"material": "rutile TiO₂ with 2 Y for Ti and 2 Cl for O in 8 formula units, in the lowest arrangement found, stress-free", "wanted": "its energy against competing phases", "series": ["rutile TiO₂ with 2 Y for Ti in 8 formula units, made neutral, in the lowest arrangement found, stress-free: what makes it neutral changes", "rutile TiO₂ with 2 M for Ti and 2 Cl for O in 8 formula units, in the lowest arrangement found, stress-free: M changes", "rutile TiO₂ with n times 1 Y for Ti and 1 Cl for O, in the lowest arrangement found, stress-free: the share changes"], "method": "Plane-wave PAW DFT in VASP 6.6.1 (a patched build, r10), at 0 K and without spin, in a neutral periodic cell, Ti₆Y₂O₁₄Cl₂. It has a cutoff of 600 eV, mostly the GW potentials, a correction for Pulay stress, and 16 k-points, moved a quarter of a step off Γ. The learned potential PET-MAD relaxed all 96 distinct arrangements of the added and missing atoms. It then searched for distortions from 222 shaken starts, and PBEsol relaxed its lowest 4 minima and went on from the lowest. The arrangements had two searches, of which the second and longer favoured symmetric ones, and replaced the first only if PBEsol put it 3 meV per formula unit lower. As the cell repeats, its added Y atoms form endless sheets of sites under 4.7 Å apart. Each functional relaxed the atoms and the lattice itself, and went on downhill wherever a vibration at Γ was unstable, alone or with a strain, whose stiffness was taken from the learned potential. So only distortions with this cell's period were tried. Each other phase has its own search and relaxations, in a cell and on a k-mesh of its own. The α-PbO₂-type cell had no test of its vibrations in DFT. HSE06's energies are for the r²SCAN+rVV10 structures, as PBEsol's on a fine k-mesh plus the hybrid's change from it on a coarse one.", "definitions": "A formula unit is that of the undoped host, TiO₂, with its share of any added or missing atoms. Energies have no zero-point or thermal part, and no surfaces. A cell's framework is the bonds of the cations on Ti's sites, up to 1.3 times each one's mean length. The cell counts as its phase while it keeps most of the ideal framework's bonds, gains few others, and keeps roughly its shape, so it may be tilted, distorted, or rebuilt around a dopant. Coordinations are Hoppe's effective ones.", "known_errors": ["Against measurements, where the first method is judged by marks that were set beforehand.", "The enthalpy from undoped rutile to anatase, brookite and α-PbO₂-type TiO₂, in r²SCAN+rVV10, PBEsol, the LDA and HSE06: 3 changes are off by 169%, 287%, 240% and 305% of their mean size (mark 50%); the sign is right in 0, 0, 0 and 0 of 3 (mark 100%). That misses.", "Every method here puts undoped anatase, brookite and α-PbO₂-type TiO₂ below rutile, though all three are measured to lie above it.", "In four cases, finer k-meshes moved these energies by up to 1.5 meV per formula unit (6% of that difference), and HSE06's by up to 4 meV (1% of that one).", "A doped cell is one arrangement, and not an average over them. So the arrangement, and the cell's shape, can decide the sign of a change, and of a trend with the share.", "The learned potential slightly favours polar forms. Of the first 135 cells that were searched again from another seed, two ended lower, by 1 and 4 meV per formula unit. "], "doubts": ["Some of these results are doubtful; see the notes after them."], "the anatase phase's energy over the rutile one's, in meV per formula unit": {"r²SCAN+rVV10": 22.6, "PBEsol": -7.7, "LDA": 22.0, "HSE06": -40.0, "methods_agree_on_the_sign": "no"}, "the α-PbO₂-type phase's energy over the rutile one's, in meV per formula unit": {"r²SCAN+rVV10": -77.8, "PBEsol": -70.4, "LDA": -61.6, "HSE06": -86.8, "methods_agree_on_the_sign": "yes"}, "changes": {"from": "rutile TiO₂, stress-free", "the anatase phase's energy over the rutile one's, in meV per formula unit": {"r²SCAN+rVV10": 26.9, "PBEsol": 55.1, "LDA": 56.6, "HSE06": 51.3, "methods_agree_on_the_sign": "yes"}, "the α-PbO₂-type phase's energy over the rutile one's, in meV per formula unit": {"r²SCAN+rVV10": -51.2, "PBEsol": -48.0, "LDA": -33.1, "HSE06": -80.6, "methods_agree_on_the_sign": "yes"}}, "each_phase_in_r²SCAN+rVV10": {"rutile": {"space_group": "Imma", "a_b_c_A": [4.858, 4.858, 3.177], "volume_per_formula_unit_A3": 37.17, "mean_bond_A_and_coordination": {"Ti": [1.927, 4.9], "Y": [2.254, 5.7]}, "framework's_bonds": {"ideal": 48, "lost": 2, "new": 0}, "largest_shift_from_an_ideal_site_A": 0.52, "HSE06_gap_eV": 3.59}, "anatase": {"space_group": "P-1", "a_b_c_A": [3.85, 3.935, 10.654], "volume_per_formula_unit_A3": 39.85, "mean_bond_A_and_coordination": {"Y": [2.27, 5.1], "Ti": [1.919, 5.1]}, "framework's_bonds": {"ideal": 48, "lost": 4, "new": 0}, "largest_shift_from_an_ideal_site_A": 1.22, "HSE06_gap_eV": 4.13}, "α-PbO₂-type": {"space_group": "P-1", "a_b_c_A": [4.985, 6.095, 5.057], "volume_per_formula_unit_A3": 37.55, "mean_bond_A_and_coordination": {"Ti": [1.908, 4.7], "Y": [2.293, 5.4]}, "framework's_bonds": {"ideal": 48, "lost": 6, "new": 4}, "largest_shift_from_an_ideal_site_A": 0.69, "HSE06_gap_eV": 4.37}}, "notes_on_the_results": {"doubts": ["The functionals end in different forms of the anatase cell, whose framework's bonds number 44 in r²SCAN+rVV10, 44 in PBEsol and 48 in the LDA.", "From some starts the learned potential relaxed the α-PbO₂-type cell into another structure, which it put about 39 meV per formula unit lower, so that cell is probably only metastable.", "The α-PbO₂-type cell is partly rebuilt, since its framework has 4 bonds that the ideal phase lacks."]}, "run_times": ["a search with the learned potential PET-MAD, 3 runs (24 atoms): 239 to 260 s each on 16 vCPUs (AMD EPYC, Intel Xeon).", "a search with the learned potential PET-MAD, 3 runs (24 atoms): 171 to 282 s each on 32 vCPUs (AMD EPYC, Intel Xeon).", "PBEsol relaxation in VASP, 11 runs (24 atoms): 73 to 352 s each on 16 vCPUs (AMD EPYC, Intel Xeon).", "PBEsol forces on displaced atoms in VASP, 6 runs (24 atoms): 556 to 1,683 s each on 16 vCPUs (AMD EPYC, Intel Xeon).", "r²SCAN+rVV10 relaxation in VASP, 3 runs (24 atoms): 593 to 1,188 s each on 16 vCPUs (AMD EPYC, Intel Xeon).", "PBEsol permittivity and Born charges by perturbation theory in VASP, 3 runs (24 atoms): 619 to 1,776 s each on 16 vCPUs (AMD EPYC).", "r²SCAN+rVV10 forces on displaced atoms in VASP, 8 runs (24 atoms): 624 to 2,192 s each on 16 vCPUs (AMD EPYC, Intel Xeon).", "r²SCAN+rVV10 relaxation under constant forces in VASP (24 atoms): 1,169 s on 16 vCPUs (Intel Xeon).", "r²SCAN+rVV10 levels on a fine mesh in VASP (24 atoms): 495 s on 16 vCPUs (AMD EPYC).", "PBEsol relaxation under constant forces in VASP (24 atoms): 505 s on 16 vCPUs (AMD EPYC).", "PBEsol levels on a fine mesh in VASP, 4 runs (24 atoms): 275 to 396 s each on 16 vCPUs (AMD EPYC, Intel Xeon).", "LDA relaxation in VASP, 3 runs (24 atoms): 136 to 411 s each on 16 vCPUs (AMD EPYC).", "LDA forces on displaced atoms in VASP, 3 runs (24 atoms): 137 to 1,292 s each on 16 vCPUs (AMD EPYC).", "LDA permittivity and Born charges by perturbation theory in VASP (24 atoms): 1,310 s on 16 vCPUs (AMD EPYC).", "LDA relaxation under constant forces in VASP (24 atoms): 319 s on 16 vCPUs (AMD EPYC).", "LDA levels on a fine mesh in VASP (24 atoms): 352 s on 16 vCPUs (AMD EPYC).", "HSE06 single point in VASP, 3 runs (24 atoms): 483 to 711 s each on 32 vCPUs (AMD EPYC).", "dielectric-dependent hybrid single point in VASP (24 atoms): 670 s on 32 vCPUs (AMD EPYC).", "a relaxation with the learned potential PET-MAD (24 atoms): 31 s on 8 vCPUs (AMD EPYC)."]}